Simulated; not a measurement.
{"formula": "Sr2ZnS3", "space_group": "Pnma", "property": "shifts of the vibrations at Γ with pressure", "method": {"name": "harmonic modes at Γ, from force constants by perturbation theory in r²SCAN, in cells with 2% less and more volume, with the shape and atoms relaxed", "program": "The DFT code, with our own scripts for the modes and their slopes", "known_error": "In our tests on 14 insulators without moments, half of 62 measured slopes, all under 10 cm⁻¹ per GPa, were met within 0.4, and nine in ten within 1.1."}, "notes": ["A Grüneisen parameter is −d ln ν/d ln V, and a slope is that times the frequency over the bulk modulus, both at zero pressure and 0 K.", "Under 50 cm⁻¹ neither a Grüneisen parameter nor a slope counts as a value, since a small error in the forces can change them much.", "In our tests, two codes' Grüneisen parameters differed by up to 0.15 for lines above 170 cm⁻¹, and mostly by up to 0.4 for those from 90 to 150, and none under 90 was compared. For a line near 90 cm⁻¹ that pressure softens fast, they were −5.9 and −4.4.", "Polar modes are taken at their transverse frequencies.", "The remaining notes are on the crystal's structure and ground state.", "The gap in r²SCAN is typically 20 to 30% too narrow, by our tests."], "structure": {"cell": {"a": 8.481, "b": 4.072, "c": 16.438}, "sites": [["Sr", "4c", 0.0804, 0.25, 0.2149], ["Sr", "4c", 0.2424, 0.25, 0.9579], ["Zn", "4c", 0.128, 0.25, 0.6338], ["S", "4c", 0.0061, 0.25, 0.4006], ["S", "4c", 0.1812, 0.25, 0.7737], ["S", "4c", 0.3737, 0.25, 0.5719]], "relaxed_in": "r²SCAN", "starting_structure": "a calculated one from the Materials Project"}, "values": {"highest_mode_slope_cm-1_per_GPa": 5.4, "highest_mode_gruneisen_parameter": 0.86, "least_gruneisen_parameter_of_modes_from_50_cm-1": 0.8, "modes": [{"frequency_cm-1": 49, "symmetry": "Ag", "allowed_in": "Raman", "gruneisen_parameter": null, "slope_cm-1_per_GPa": null, "kinetic_energy_and_motion": "Sr 62%, S 22%, Zn 16%"}, {"frequency_cm-1": 51, "symmetry": "Au", "allowed_in": "neither Raman nor infrared", "gruneisen_parameter": 1.2, "slope_cm-1_per_GPa": 1.2, "kinetic_energy_and_motion": "Sr 57%, S 25%, Zn 18%"}, {"frequency_cm-1": 53, "symmetry": "B1g", "allowed_in": "Raman", "gruneisen_parameter": 1.8, "slope_cm-1_per_GPa": 1.8, "kinetic_energy_and_motion": "Sr 55%, S 26%, Zn 19%"}, {"frequency_cm-1": 60, "symmetry": "B1u", "allowed_in": "infrared", "gruneisen_parameter": 1.2, "slope_cm-1_per_GPa": 1.4, "kinetic_energy_and_motion": "Sr 62%, Zn 19%, S 19%"}, {"frequency_cm-1": 77, "symmetry": "B2g", "allowed_in": "Raman", "gruneisen_parameter": 1.8, "slope_cm-1_per_GPa": 2.6, "kinetic_energy_and_motion": "Sr 61%, S 21%, Zn 18%"}, {"frequency_cm-1": 80, "symmetry": "B3g", "allowed_in": "Raman", "gruneisen_parameter": 1.5, "slope_cm-1_per_GPa": 2.3, "kinetic_energy_and_motion": "Sr 85%"}, {"frequency_cm-1": 81, "symmetry": "B1g", "allowed_in": "Raman", "gruneisen_parameter": 1.3, "slope_cm-1_per_GPa": 2.0, "kinetic_energy_and_motion": "Sr 85%"}, {"frequency_cm-1": 81, "symmetry": "B2u", "allowed_in": "infrared", "gruneisen_parameter": 1.8, "slope_cm-1_per_GPa": 2.8, "kinetic_energy_and_motion": "Sr 81%, S 19%"}, {"frequency_cm-1": 81, "symmetry": "Ag", "allowed_in": "Raman", "gruneisen_parameter": 2.3, "slope_cm-1_per_GPa": 3.6, "kinetic_energy_and_motion": "Sr 74%, Zn 16%"}, {"frequency_cm-1": 85, "symmetry": "B3u", "allowed_in": "infrared", "gruneisen_parameter": 1.0, "slope_cm-1_per_GPa": 1.6, "kinetic_energy_and_motion": "Sr 82%"}, {"frequency_cm-1": 85, "symmetry": "B2g", "allowed_in": "Raman", "gruneisen_parameter": 2.3, "slope_cm-1_per_GPa": 3.8, "kinetic_energy_and_motion": "Sr 72%, Zn 22%"}, {"frequency_cm-1": 88, "symmetry": "Ag", "allowed_in": "Raman", "gruneisen_parameter": 1.4, "slope_cm-1_per_GPa": 2.3, "kinetic_energy_and_motion": "Sr 79%"}, {"frequency_cm-1": 91, "symmetry": "B3u", "allowed_in": "infrared", "gruneisen_parameter": 2.5, "slope_cm-1_per_GPa": 4.4, "kinetic_energy_and_motion": "Sr 41%, Zn 38%, S 22%"}, {"frequency_cm-1": 95, "symmetry": "B3g", "allowed_in": "Raman", "gruneisen_parameter": 1.1, "slope_cm-1_per_GPa": 2.1, "kinetic_energy_and_motion": "Zn 79%"}, {"frequency_cm-1": 96, "symmetry": "B2g", "allowed_in": "Raman", "gruneisen_parameter": 1.3, "slope_cm-1_per_GPa": 2.4, "kinetic_energy_and_motion": "Sr 60%, Zn 22%, S 18%"}, {"frequency_cm-1": 98, "symmetry": "B3u", "allowed_in": "infrared", "gruneisen_parameter": 2.2, "slope_cm-1_per_GPa": 4.1, "kinetic_energy_and_motion": "Sr 81%"}, {"frequency_cm-1": 100, "symmetry": "Ag", "allowed_in": "Raman", "gruneisen_parameter": 0.9, "slope_cm-1_per_GPa": 1.7, "kinetic_energy_and_motion": "Sr 46%, Zn 39%"}, {"frequency_cm-1": 103, "symmetry": "Au", "allowed_in": "neither Raman nor infrared", "gruneisen_parameter": 1.4, "slope_cm-1_per_GPa": 2.7, "kinetic_energy_and_motion": "Zn 63%, Sr 24%"}, {"frequency_cm-1": 107, "symmetry": "B1g", "allowed_in": "Raman", "gruneisen_parameter": 1.2, "slope_cm-1_per_GPa": 2.4, "kinetic_energy_and_motion": "Zn 64%, Sr 22%"}, {"frequency_cm-1": 108, "symmetry": "B2u", "allowed_in": "infrared", "gruneisen_parameter": 1.1, "slope_cm-1_per_GPa": 2.2, "kinetic_energy_and_motion": "Zn 63%, Sr 25%"}, {"frequency_cm-1": 109, "symmetry": "Au", "allowed_in": "neither Raman nor infrared", "gruneisen_parameter": 2.2, "slope_cm-1_per_GPa": 4.7, "kinetic_energy_and_motion": "Sr 99%"}, {"frequency_cm-1": 109, "symmetry": "B3g", "allowed_in": "Raman", "gruneisen_parameter": 2.2, "slope_cm-1_per_GPa": 4.6, "kinetic_energy_and_motion": "Sr 94%"}, {"frequency_cm-1": 114, "symmetry": "B1u", "allowed_in": "infrared", "gruneisen_parameter": 2.5, "slope_cm-1_per_GPa": 5.4, "kinetic_energy_and_motion": "Sr 42%, Zn 37%, S 20%"}, {"frequency_cm-1": 117, "symmetry": "B1u", "allowed_in": "infrared", "gruneisen_parameter": 1.6, "slope_cm-1_per_GPa": 3.7, "kinetic_energy_and_motion": "Sr 53%, Zn 35%"}, {"frequency_cm-1": 118, "symmetry": "B2g", "allowed_in": "Raman", "gruneisen_parameter": 1.2, "slope_cm-1_per_GPa": 2.7, "kinetic_energy_and_motion": "Zn 52%, Sr 32%, S 16%"}, {"frequency_cm-1": 126, "symmetry": "Ag", "allowed_in": "Raman", "gruneisen_parameter": 2.1, "slope_cm-1_per_GPa": 5.1, "kinetic_energy_and_motion": "Zn 42%, Sr 36%, S 22%"}, {"frequency_cm-1": 127, "symmetry": "B3u", "allowed_in": "infrared", "gruneisen_parameter": 2.1, "slope_cm-1_per_GPa": 5.1, "kinetic_energy_and_motion": "Sr 56%, Zn 23%, S 21%"}, {"frequency_cm-1": 130, "symmetry": "B1u", "allowed_in": "infrared", "gruneisen_parameter": 1.9, "slope_cm-1_per_GPa": 4.7, "kinetic_energy_and_motion": "Sr 55%, S 36%"}, {"frequency_cm-1": 131, "symmetry": "B2g", "allowed_in": "Raman", "gruneisen_parameter": 2.2, "slope_cm-1_per_GPa": 5.6, "kinetic_energy_and_motion": "Sr 56%, Zn 22%, S 21%"}, {"frequency_cm-1": 131, "symmetry": "B3u", "allowed_in": "infrared", "gruneisen_parameter": 0.8, "slope_cm-1_per_GPa": 2.0, "kinetic_energy_and_motion": "Sr 49%, Zn 34%, S 17%"}, {"frequency_cm-1": 141, "symmetry": "B1u", "allowed_in": "infrared", "gruneisen_parameter": 1.3, "slope_cm-1_per_GPa": 3.5, "kinetic_energy_and_motion": "Sr 74%, S 25%"}, {"frequency_cm-1": 142, "symmetry": "Ag", "allowed_in": "Raman", "gruneisen_parameter": 2.2, "slope_cm-1_per_GPa": 6.0, "kinetic_energy_and_motion": "Sr 65%, S 27%"}, {"frequency_cm-1": 155, "symmetry": "B2g", "allowed_in": "Raman", "gruneisen_parameter": 1.2, "slope_cm-1_per_GPa": 3.7, "kinetic_energy_and_motion": "Sr 76%"}, {"frequency_cm-1": 167, "symmetry": "B1u", "allowed_in": "infrared", "gruneisen_parameter": 1.1, "slope_cm-1_per_GPa": 3.5, "kinetic_energy_and_motion": "Sr 42%, S 41%, Zn 17%"}, {"frequency_cm-1": 167, "symmetry": "B3u", "allowed_in": "infrared", "gruneisen_parameter": 0.9, "slope_cm-1_per_GPa": 3.0, "kinetic_energy_and_motion": "S 91%"}, {"frequency_cm-1": 172, "symmetry": "B2g", "allowed_in": "Raman", "gruneisen_parameter": 1.25, "slope_cm-1_per_GPa": 4.1, "kinetic_energy_and_motion": "S 78%, Sr 19%"}, {"frequency_cm-1": 178, "symmetry": "Au", "allowed_in": "neither Raman nor infrared", "gruneisen_parameter": 1.51, "slope_cm-1_per_GPa": 5.1, "kinetic_energy_and_motion": "S 98%"}, {"frequency_cm-1": 178, "symmetry": "B3g", "allowed_in": "Raman", "gruneisen_parameter": 1.5, "slope_cm-1_per_GPa": 5.1, "kinetic_energy_and_motion": "S 98%"}, {"frequency_cm-1": 180, "symmetry": "B2u", "allowed_in": "infrared", "gruneisen_parameter": 1.67, "slope_cm-1_per_GPa": 5.8, "kinetic_energy_and_motion": "S 80%, Sr 19%"}, {"frequency_cm-1": 182, "symmetry": "B1g", "allowed_in": "Raman", "gruneisen_parameter": 1.73, "slope_cm-1_per_GPa": 6.0, "kinetic_energy_and_motion": "S 79%, Sr 20%"}, {"frequency_cm-1": 184, "symmetry": "Ag", "allowed_in": "Raman", "gruneisen_parameter": 0.8, "slope_cm-1_per_GPa": 2.8, "kinetic_energy_and_motion": "S 81%"}, {"frequency_cm-1": 189, "symmetry": "Au", "allowed_in": "neither Raman nor infrared", "gruneisen_parameter": 1.51, "slope_cm-1_per_GPa": 5.5, "kinetic_energy_and_motion": "S 79%, Sr 19%"}, {"frequency_cm-1": 192, "symmetry": "B2u", "allowed_in": "infrared", "gruneisen_parameter": 1.72, "slope_cm-1_per_GPa": 6.3, "kinetic_energy_and_motion": "S 75%, Sr 22%"}, {"frequency_cm-1": 193, "symmetry": "B3g", "allowed_in": "Raman", "gruneisen_parameter": 1.6, "slope_cm-1_per_GPa": 5.9, "kinetic_energy_and_motion": "S 85%"}, {"frequency_cm-1": 194, "symmetry": "B1g", "allowed_in": "Raman", "gruneisen_parameter": 1.71, "slope_cm-1_per_GPa": 6.4, "kinetic_energy_and_motion": "S 81%, Sr 16%"}, {"frequency_cm-1": 202, "symmetry": "B1u", "allowed_in": "infrared", "gruneisen_parameter": 1.51, "slope_cm-1_per_GPa": 5.9, "kinetic_energy_and_motion": "S 79%"}, {"frequency_cm-1": 206, "symmetry": "B3u", "allowed_in": "infrared", "gruneisen_parameter": 1.76, "slope_cm-1_per_GPa": 6.9, "kinetic_energy_and_motion": "S 76%, Sr 17%"}, {"frequency_cm-1": 208, "symmetry": "Ag", "allowed_in": "Raman", "gruneisen_parameter": 1.79, "slope_cm-1_per_GPa": 7.1, "kinetic_energy_and_motion": "S 79%, Sr 17%"}, {"frequency_cm-1": 222, "symmetry": "B2g", "allowed_in": "Raman", "gruneisen_parameter": 1.32, "slope_cm-1_per_GPa": 5.6, "kinetic_energy_and_motion": "S 85%"}, {"frequency_cm-1": 226, "symmetry": "Ag", "allowed_in": "Raman", "gruneisen_parameter": 1.51, "slope_cm-1_per_GPa": 6.5, "kinetic_energy_and_motion": "S 90%"}, {"frequency_cm-1": 240, "symmetry": "Au", "allowed_in": "neither Raman nor infrared", "gruneisen_parameter": 2.36, "slope_cm-1_per_GPa": 10.8, "kinetic_energy_and_motion": "S 85%; stretches Zn–S"}, {"frequency_cm-1": 241, "symmetry": "B2u", "allowed_in": "infrared", "gruneisen_parameter": 2.32, "slope_cm-1_per_GPa": 10.7, "kinetic_energy_and_motion": "S 85%; stretches Zn–S"}, {"frequency_cm-1": 245, "symmetry": "B3u", "allowed_in": "infrared", "gruneisen_parameter": 1.24, "slope_cm-1_per_GPa": 5.8, "kinetic_energy_and_motion": "S 72%, Zn 26%; stretches Zn–S"}, {"frequency_cm-1": 248, "symmetry": "B2g", "allowed_in": "Raman", "gruneisen_parameter": 1.17, "slope_cm-1_per_GPa": 5.5, "kinetic_energy_and_motion": "S 94%"}, {"frequency_cm-1": 250, "symmetry": "B3g", "allowed_in": "Raman", "gruneisen_parameter": 2.3, "slope_cm-1_per_GPa": 11.0, "kinetic_energy_and_motion": "S 87%; stretches Zn–S"}, {"frequency_cm-1": 250, "symmetry": "B1g", "allowed_in": "Raman", "gruneisen_parameter": 2.28, "slope_cm-1_per_GPa": 10.9, "kinetic_energy_and_motion": "S 87%; stretches Zn–S"}, {"frequency_cm-1": 250, "symmetry": "B1u", "allowed_in": "infrared", "gruneisen_parameter": 1.09, "slope_cm-1_per_GPa": 5.2, "kinetic_energy_and_motion": "S 83%, Zn 16%; stretches Zn–S"}, {"frequency_cm-1": 253, "symmetry": "Ag", "allowed_in": "Raman", "gruneisen_parameter": 1.02, "slope_cm-1_per_GPa": 4.9, "kinetic_energy_and_motion": "S 75%, Zn 23%; stretches Zn–S"}, {"frequency_cm-1": 254, "symmetry": "B1u", "allowed_in": "infrared", "gruneisen_parameter": 1.04, "slope_cm-1_per_GPa": 5.0, "kinetic_energy_and_motion": "S 82%, Zn 16%"}, {"frequency_cm-1": 258, "symmetry": "B3u", "allowed_in": "infrared", "gruneisen_parameter": 1.22, "slope_cm-1_per_GPa": 6.0, "kinetic_energy_and_motion": "S 81%"}, {"frequency_cm-1": 268, "symmetry": "B2g", "allowed_in": "Raman", "gruneisen_parameter": 0.95, "slope_cm-1_per_GPa": 4.9, "kinetic_energy_and_motion": "S 82%"}, {"frequency_cm-1": 277, "symmetry": "B3u", "allowed_in": "infrared", "gruneisen_parameter": 0.8, "slope_cm-1_per_GPa": 4.3, "kinetic_energy_and_motion": "S 73%, Zn 22%; stretches Zn–S"}, {"frequency_cm-1": 283, "symmetry": "Ag", "allowed_in": "Raman", "gruneisen_parameter": 1.03, "slope_cm-1_per_GPa": 5.6, "kinetic_energy_and_motion": "S 82%, Zn 17%; stretches Zn–S"}, {"frequency_cm-1": 291, "symmetry": "B1u", "allowed_in": "infrared", "gruneisen_parameter": 0.97, "slope_cm-1_per_GPa": 5.4, "kinetic_energy_and_motion": "S 85%; stretches Zn–S"}, {"frequency_cm-1": 309, "symmetry": "B1u", "allowed_in": "infrared", "gruneisen_parameter": 0.92, "slope_cm-1_per_GPa": 5.5, "kinetic_energy_and_motion": "S 89%; stretches Zn–S"}, {"frequency_cm-1": 312, "symmetry": "B3u", "allowed_in": "infrared", "gruneisen_parameter": 0.98, "slope_cm-1_per_GPa": 5.8, "kinetic_energy_and_motion": "S 93%; stretches Zn–S"}, {"frequency_cm-1": 316, "symmetry": "B2g", "allowed_in": "Raman", "gruneisen_parameter": 0.89, "slope_cm-1_per_GPa": 5.4, "kinetic_energy_and_motion": "S 86%; stretches Zn–S"}, {"frequency_cm-1": 321, "symmetry": "Ag", "allowed_in": "Raman", "gruneisen_parameter": 0.92, "slope_cm-1_per_GPa": 5.7, "kinetic_energy_and_motion": "S 87%; stretches Zn–S"}, {"frequency_cm-1": 330, "symmetry": "B2g", "allowed_in": "Raman", "gruneisen_parameter": 0.86, "slope_cm-1_per_GPa": 5.4, "kinetic_energy_and_motion": "S 78%, Zn 17%; stretches Zn–S"}], "bulk_modulus_GPa": 52, "percent_change_of_axes_for_1_percent_of_volume": {"a": 0.38, "b": 0.29, "c": 0.34}}, "ground_state": {"method": "r²SCAN", "program": "dft", "energy_above_hull_meV_per_atom": 36, "magnetic_order": "none"}, "notes_on_the_results": {"notes": ["A separate calculation of its harmonic spectrum, by frozen waves, found no imaginary mode at its own wavevectors."]}, "run_times": {"this_property": ["r²SCAN relaxation in a fixed cell, 6 runs (24 atoms, 80 k-points): from 14 s (1 step) to 40 s (5 steps) on 16 vCPUs (AMD EPYC), summing to 2.8 min.", "r²SCAN DFPT Γ-point phonons with their ground state, 3 runs (24 atoms, 30 k-points): 78 to 85 s each on 16 vCPUs (AMD EPYC), summing to 4.0 min.", "Together these used 1.8 vCPU-hours."]}}